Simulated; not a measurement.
{"formula": "BiVO4", "space_group": "Pnna", "property": "electric field gradients and quadrupole couplings", "method": {"name": "r²SCAN", "program": "dft", "known_error": "In our tests on 74 crystals, 83 quadrupole couplings of various elements lay typically 10% from the measured ones, and within 25% four times in five, though small ones can be far off."}, "notes": ["The gradients are for atoms at rest. Vzz is the tensor's principal value of largest size. A coupling is the size of eQVzz/h, for the isotope's tabulated quadrupole moment Q (Stone, IAEA, INDC(NDS)-0833, 2021, and for Bi arXiv:2503.19488). A site's number counts its element's sites in the structure's order. The gradients are calculated with harder PAW data than usual, which can change the gradients at elements other than Bi by about a tenth.", "Spin–orbit coupling is left out, which can move the gradients at and beside Bi. In our tests it moved some heavy elements' by next to nothing, and Bi's in Bi₂Se₃ by over half."], "structure": {"cell": {"a": 5.753, "b": 11.062, "c": 4.89}, "sites": [["Bi", "4c", 0.25, 0, 0.2215], ["V", "4d", 0.6735, 0.25, 0.25], ["O", "8e", 0.085, 0.1022, 0.9019], ["O", "8e", 0.1484, 0.6969, -0.0092]], "relaxed_in": "r²SCAN", "starting_structure": "a guess, made by putting other elements into a known structure and scaling its cell"}, "values": {"sites": {"Bi": {"Vzz_1e21_V_per_m2": -44.8, "asymmetry": 0.28, "Vzz_axis": "along c", "isotope": "209Bi", "quadrupole_coupling_size_MHz": 457, "highest_NQR_line_MHz": 75.7}, "V": {"Vzz_1e21_V_per_m2": 4.19, "asymmetry": 0.46, "isotope": "51V", "quadrupole_coupling_size_MHz": 5.27, "highest_NQR_line_MHz": 1.11}, "O1": {"Vzz_1e21_V_per_m2": -6.85, "asymmetry": 0.64, "isotope": "17O", "quadrupole_coupling_size_MHz": 4.24, "highest_NQR_line_MHz": 1.19}, "O2": {"Vzz_1e21_V_per_m2": -1.7, "asymmetry": 0.57, "isotope": "17O", "quadrupole_coupling_size_MHz": 1.05, "highest_NQR_line_MHz": 0.3}}}, "measured": ["Measured on BiVO4 (C2/c): field gradient asymmetry 0.38 (for V, by solid-state ⁵¹V NMR, on a polycrystal).", "Measured on BiVO4 (C2/c): quadrupole coupling 4.97 MHz (for V, for ⁵¹V, by solid-state nuclear magnetic resonance, on a polycrystal)."], "ground_state": {"method": "r²SCAN", "program": "dft", "energy_above_hull_meV_per_atom": 61, "magnetic_order": "none"}, "notes_on_the_results": {"notes": ["By Löwdin's projections, Bi's p orbital along the axis of Vzz holds 0.63 electrons, and the two across it 0.49 each on average. These counts move charge from anions to cations, so they compare only between sites with like neighbours, and to about 0.03 electron. In our tests an imbalance of under 0.2 electron followed the gradient poorly.", "The remaining notes are on the crystal's structure and ground state.", "The crystal lies 61 meV per atom above another structure of this formula, one from the Materials Project in space group I4_1/a.", "Without spin–orbit coupling, a wide gap in r²SCAN of an oxide of Bi is typically within about 10% of the measured edge of absorption."]}, "run_times": {"this_property": ["r²SCAN single point with electric field gradients (24 atoms, 120 k-points, 800 eV cutoff): 63 s on 4 vCPUs (AMD EPYC).", "r²SCAN single point (24 atoms, 120 k-points): 41 s on 4 vCPUs (AMD EPYC).", "Together these used 6.9 vCPU-minutes."]}}